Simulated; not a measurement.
{"formula": "Bi3GaS6", "space_group": "Cmc2_1", "property": "point defect", "of": {"defect": "interstitial H"}, "method": {"name": "r²SCAN+rVV10 supercell at one k-point, searched from several starting structures in PBEsol, corrected for its size, and set against HSE06's band edges", "program": "VASP 6.6.1, with our DFT code for the band edges and the permittivity, and pydefect 0.10.1 for the correction", "known_error": "Hydrogen's levels were 0.07 eV from measured ones on average in eight semiconductors; formation energies were 0.5 eV off for Schottky and Frenkel pairs, nearly all in halides, and a like calculation of neutral oxygen vacancies was 0.8 eV off."}, "notes": ["Charges from +1 to −1 were calculated, in a supercell of 60 atoms whose images lie 10.9 Å apart. There, at one mean-value k-point, away from Γ, VASP relaxed eleven defect structures with PBEsol, and then, with r²SCAN+rVV10, the best at each charge that the defect held. A relaxation stops, often at its first step in the second functional, once it is predicted to gain under 4 meV more in the first or 8 meV in the second, and that gain is counted. One that runs out of steps may have up to 50 meV left. The size correction (after Kumagai and Oba) uses a static permittivity of 40 to 90 by axis.", "Only its likeliest places were calculated, so a lower one may have been missed. Only the nearest neighbours are listed, so longer bonds may be left out.", "The remaining notes are on the crystal's structure and ground state.", "Without spin–orbit coupling, the gap in r²SCAN+rVV10 of a compound of Pb, Bi or Po can be far wider than the real one, as it is in PbTe and Bi₂Te₃.", "With spin–orbit coupling a gap in r²SCAN+rVV10 is usually too narrow, so it needn't be nearer the real one than the gap without."], "values": {"host_band_gap_eV": 2.14, "stable_charges": [1, -1], "transition_levels": [{"charges": "+1/-1", "above_valence_band_eV": 1.65, "below_conduction_band_eV": 0.5}], "formation_energy_with_fermi_level_at_valence_band_top_eV": {"+1": -0.46, "-1": 2.83}, "formation_energy_with_fermi_level_in_mid_gap_eV": 0.61, "growth_for_these_energies": {"favours_the_defect": "most", "chemical_potentials_from_elements_at_0_K_eV": {"H": -0.71}, "in_equilibrium_with": ["H₂ gas at 1000 K and 1 bar"]}}, "structure": {"cell": {"a": 10.984, "b": 13.597, "c": 6.538}, "sites": [["Bi", "4a", 0, 0.1019, 0], ["Bi", "8b", 0.1861, 0.3959, 0.0706], ["Ga", "4a", 0, 0.3022, 0.6146], ["S", "4a", 0, 0.2798, 0.2744], ["S", "4a", 0, 0.4553, 0.7572], ["S", "8b", 0.1608, 0.028, 0.2877], ["S", "8b", 0.1639, 0.2353, 0.7826]], "relaxed_in": "r²SCAN+rVV10", "starting_structure": "a calculated one from the Alexandria database"}, "ground_state": {"method": "r²SCAN+rVV10", "program": "our DFT code", "energy_above_hull_meV_per_atom": 34, "magnetic_order": "none"}, "notes_on_the_results": {"notes": ["Aligned by the mean electrostatic potential, HSE06's valence-band top lies 0.29 eV below r²SCAN+rVV10's, and its conduction-band bottom 0.14 eV above r²SCAN+rVV10's, whose gap is 1.71 eV with the supercell's settings. These values leave out spin–orbit coupling, which narrows the ground state's gap by 0.51 eV. Unless it is said below, a deep level stays put while those edges move, so its depth changes by that edge's shift.", "The level (+1/−1) takes more than one electron at once (negative U), and there the charge 0 lies 0.50 eV higher by a hydrogen-like estimate.", "At a charge of +1, it has 1 S at 1.34 Å. At a charge of −1, it has 1 Bi at 1.87 Å, and one Bi atom has moved 0.7 Å towards it.", "H₂ is taken as no richer than at 1000 K and 1 bar, and all else is at 0 K. Steam and hydrogen's other gaseous compounds are counted only as solids at 0 K, so in a crystal that hydrogen reduces easily the true formation energy is higher. With the Fermi level less than 0.46 eV above the valence-band top its energy is below zero, so it would form until it had pushed the Fermi level back."]}, "run_times": {"this_property": ["Our DFT code, r²SCAN single point, 2 runs (20 atoms): 16 s (24 k-points) and 53 s (90 k-points) on 4 vCPUs (AMD EPYC).", "Our DFT code, r²SCAN single point with band energies, 2 runs (20 atoms, 24 k-points): 20 s (bands at 36 k-points) and 21 s (bands at 50 k-points) on 16 vCPUs (AMD EPYC).", "Our DFT code, r²SCAN single point with band energies (20 atoms, 24 k-points, bands at 7 k-points): 23 s on 4 vCPUs (AMD EPYC).", "Our DFT code, HSE06 single point with band energies (20 atoms, 36 k-points, bands at 6 k-points): 2.6 min on 32 vCPUs (Intel Xeon).", "Our DFT code, r²SCAN single point with band energies (20 atoms, 54 k-points, bands at 4 k-points): 37 s on 4 vCPUs (Intel Xeon).", "Our DFT code, r²SCAN DFPT Γ-point phonons, permittivity and Born charges with their ground state (20 atoms, 36 k-points, further k-points of its own for the field's response): 2.5 min on 16 vCPUs (Intel Xeon).", "Our DFT code, r²SCAN DFPT Γ-point phonons with their ground state (20 atoms, 120 k-points): 8.0 min on 16 vCPUs (Intel Xeon).", "pydefect, finite-size charge corrections, 11 runs: 2 to 3 s each on 4 vCPUs, summing to 23 s.", "Its runs, timed or not, include those on the perfect crystal, and any on an element, but not those behind its hull of competing phases."]}}